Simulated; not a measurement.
{"formula": "Y8C3O", "space_group": "R-3m", "property": "plasma frequency and Fermi velocity", "method": {"name": "r²SCAN+rVV10", "program": "The DFT code and BoltzTraP2 26.3.1", "known_error": "In our tests on 28 metals, its plasma frequencies missed the measured ones by 13% in the median and were mostly too high, most of all in the magnets Fe and FeSn, at 1.7 and 2.6 times the measured."}, "notes": ["BoltzTraP2 interpolated the bands from 85 irreducible k-points. The sums over the Fermi surface are at 300 K, without spin–orbit coupling. The plasma frequency is Drude's, unscreened. All electrons are taken to have one mean free path λ, which isn't calculated. Correlations that make electrons heavier are left out."], "values": {"plasma_frequency_eV": 2.7, "rms_fermi_velocity_1e5_m_per_s": 3.37, "resistivity_times_mean_free_path_1e-16_ohm_m2": 23.3, "lowest_plasma_frequency_eV": 1.57, "highest_plasma_frequency_eV": 3.11, "resistivity_times_mean_free_path_along_best_axis_1e-16_ohm_m2": 17.5, "resistivity_times_mean_free_path_along_worst_axis_1e-16_ohm_m2": 67.3}, "structure": {"cell": {"a": 7.144, "c": 17.939}, "sites": [["Y", "6c", 0, 0, 0.2438], ["Y", "18h", 0.1653, 0.8347, 0.0913], ["C", "9d", 0.5, 0, 0.5], ["O", "3b", 0, 0, 0.5]], "relaxed_in": "r²SCAN+rVV10", "starting_structure": "a calculated one from the Alexandria database"}, "ground_state": {"method": "r²SCAN+rVV10", "program": "dft", "energy_above_hull_meV_per_atom": 29, "magnetic_order": "none"}, "notes_on_the_results": {"notes": ["The plasma frequency is 3.11 eV in the ab plane and 1.57 along c, with a root mean square of 2.70. On their own k-mesh, these sums have 0.54 states per eV and atom at the Fermi level.", "The resistivity times λ is 17.5 × 10⁻¹⁶ Ω m² in the ab plane and 67.3 along c, with a harmonic mean of 23.3."]}, "run_times": {"this_property": ["r²SCAN+rVV10 single point with band energies, 3 runs (12 atoms, 6×6×6 k-mesh): from 10 s (bands at 44 k-points) to 17 s (bands at 320 k-points) on 16 vCPUs (AMD EPYC), summing to 37 s.", "BoltzTraP2, band interpolation and Boltzmann transport, 2 runs (12 atoms, 5 bands): 6 s (85 irreducible k-points) and 7 s (44 irreducible k-points) on 4 vCPUs (Intel Xeon).", "Together these used 11 vCPU-minutes."]}}